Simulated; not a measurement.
{"formula": "ZnVO3", "space_group": "Pnma", "property": "effective masses", "method": {"name": "r²SCAN+U without spin–orbit coupling or phonons, as the bare bands' conductivity masses, averaged over each edge's carriers at 300 K", "program": "The DFT code and BoltzTraP2 26.3.1"}, "notes": ["A carrier's mass is the harmonic mean over directions.", "The distance to the next band is the least at one k-point, among the states within 0.1 eV of the edge.", "The moments are held in their order, which a real crystal may have lost at 300 K. Another order, even of nearly the same energy, can halve or double a heavy mass.", "Values are capped at 50 mₑ. A heavier mass is only rough, and the interpolation's noise can make it far too light.", "These masses can depend strongly on the U, and with the same U two codes differed by a quarter in one of our tests. Real carriers in such a crystal may hop as small polarons, which are left out.", "Coordinates of k are in the reciprocal axes of the conventional cell.", "The remaining notes are on the crystal's structure and ground state.", "r²SCAN+U can choose the wrong magnetic order, or give one to a crystal that really has none.", "A U can give moments to a compound with one d electron that really has none, as it does the metal SrVO₃, and VO₂, whose ions really pair."], "caution": "Some of these results are doubtful; see the notes after them.", "values": {"electron_mass_mₑ": 1.1, "electron_masses_by_direction_mₑ": {"along a": 0.55, "along c": 1.1, "along b": "over 50"}, "electron_density_of_states_mass_mₑ": 2.3, "effective_density_of_conduction_states_at_300_K_per_cm3": 8.8e+19, "conduction_bottom_at": "Γ", "distance_to_the_next_conduction_band_of_its_spin_eV": 0.55, "hole_mass_mₑ": 3.3, "hole_masses_by_direction_mₑ": {"along c": 2.8, "along b": 3.2, "along a": 4.1}, "hole_density_of_states_mass_mₑ": 5.0, "effective_density_of_valence_states_at_300_K_per_cm3": 2.8e+20, "valence_top_at": "near k = (0.47, 0.15, 0)", "distance_to_the_next_valence_band_of_its_spin_eV": 0.0}, "structure": {"cell": {"a": 5.065, "b": 7.505, "c": 5.073}, "sites": [["Zn", "4c", 0.0327, 0.25, 0.4917], ["V", "4a", 0, 0, 0], ["O", "4c", 0.4281, 0.25, 0.3886], ["O", "8d", 0.1912, 0.5612, 0.3317]], "relaxed_in": "r²SCAN+U (U = 1 eV on V)", "starting_structure": "a calculated one from the Alexandria database"}, "ground_state": {"method": "r²SCAN+U", "program": "dft", "energy_above_hull_meV_per_atom": 73, "magnetic_order": "antiferromagnetic"}, "notes_on_the_results": {"notes": ["Electrons, whose edge lies at Γ: 0.55 mₑ along a, 1.05 along c and 370 along b, with a harmonic mean of 1.08. Their density-of-states mass, with all bands and valleys, is 2.32 mₑ. At the edge's own wavevector, the next band of its spin lies 0.60 eV higher. Among the states within 0.1 eV of the edge, that vertical distance falls to about 0.55 eV.", "The gap of these bands, 0.64 eV, is well under HSE06's, 2.07, but HSE06 can overstate the gaps of such compounds, so either may be the nearer.", "The remaining notes are on the crystal's structure and ground state.", "Another structure of this formula, one built by analogy with a form of MgVO₃, in space group Cmcm, lies 68 meV per atom below the crystal."], "on_the_method": {"known_error": "We have no test on magnets or on bands as narrow as its holes', whose masses depend strongly on the functional and the U, and whose real carriers often hop as small polarons."}}, "run_times": {"this_property": ["r²SCAN+U single point with band energies, 6 runs (20 atoms, 192 k-points, spin-polarised): from 13 s (bands at 1 k-point) to 56 s (bands at 320 k-points) on 16 vCPUs (AMD EPYC), summing to 3.0 min.", "BoltzTraP2, band interpolation and Boltzmann transport (20 atoms, 6 bands, 597 irreducible k-points): 11 s on 4 vCPUs (AMD EPYC).", "Together these used 48 vCPU-minutes."]}}